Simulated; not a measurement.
{"formula": "Y4Sc5", "space_group": "Fmmm", "property": "magnetic moments under pressure", "method": {"name": "r²SCAN, from cells of slightly less and more volume with the shape and atoms relaxed, at 0 K", "program": "dft", "known_error": "In our tests of r²SCAN on three strongly magnetic metals, the net moment's fall with pressure was within 12% of the measured one in two of them, but three times too small in YFe₂, and in 29 crystals whose d ln m/d ln V was 1 or more, another meta-GGA found no magnetic order in half, and typically differed by a factor of two in the rest."}, "notes": ["The remaining notes are on the crystal's structure and ground state.", "r²SCAN can give a metal moments that are too large, or that the real one lacks, and can choose the wrong order."], "caution": "Some of these results are doubtful; see the notes after them.", "values": {"log_moment_slope_with_log_volume": 0.84, "hydrostatic_bulk_modulus_GPa": 44.6}, "structure": {"cell": {"a": 4.996, "b": 13.997, "c": 14.858}, "sites": [["Y", "16m", 0, 0.1582, 0.162], ["Sc", "4a", 0, 0, 0], ["Sc", "8h", 0, 0.3439, 0], ["Sc", "8i", 0, 0, 0.3371]], "relaxed_in": "r²SCAN", "starting_structure": "a calculated one from the Alexandria database"}, "ground_state": {"method": "r²SCAN", "program": "dft", "energy_above_hull_meV_per_atom": 101, "magnetic_order": "antiferromagnetic", "kind_of_order_is_decided_in_this_method": false}, "notes_on_the_results": {"notes": ["With 2% less and more volume (steps of 0.02 in ln V), and the shape and atoms relaxed, in the same magnetic order, the pressure changes by +0.91 and −0.87 GPa, which is a bulk modulus of 44.6 GPa. Each 1% of volume changes a by 0.34%, b by 0.28% and c by 0.37%.", "The integral of the spin density's size, which is 0.58 μB per atom, changes by −1.92% when squeezed and by +1.46% when stretched, so d ln m/d ln V is 0.84.", "Its elastic constants didn't settle whether the structure is mechanically stable, and these results are for it with its symmetry kept.", "The remaining notes are on the crystal's structure and ground state.", "The crystal's relaxation began in space group I4/mmm with 9 atoms in the primitive cell, and didn't keep that symmetry.", "The magnetic order is undecided, since the lowest states are too close to rank with confidence.", "Against the structure on which the magnetic orders were first compared, the lowest one's relaxation strains the crystal by up to 3.6% and shifts atoms by up to 0.08 Å."]}, "run_times": {"this_property": ["r²SCAN relaxation in a fixed cell, 6 runs (9 atoms, 375 k-points, spin-polarised): from 72 s (1 step) to 4.2 min (4 steps) on 16 vCPUs, summing to 13 min."]}}